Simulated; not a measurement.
{"formula": "AgScSnSe3", "space_group": "Cmcm", "property": "electric field gradients and quadrupole couplings", "method": {"name": "r²SCAN", "program": "dft", "known_error": "In our tests on 74 crystals, 83 quadrupole couplings of various elements lay typically 10% from the measured ones, and within 25% four times in five, though small ones can be far off."}, "notes": ["The gradients are for atoms at rest. Vzz is the tensor's principal value of largest size. A coupling is the size of eQVzz/h, for the isotope's tabulated quadrupole moment Q (Stone, IAEA, INDC(NDS)-0833, 2021). A site's number counts its element's sites in the structure's order.", "Spin–orbit coupling is left out, which can move the gradients at and beside Sn. In our tests it moved some heavy elements' by next to nothing, and Bi's in Bi₂Se₃ by over half.", "The remaining notes are on the crystal's structure and ground state.", "r²SCAN puts Cu's and Ag's filled d levels too high, so such a compound's gap is typically 0.6 to 1.1 eV too narrow, and can close."], "caution": "Some of these results are doubtful; see the notes after them.", "structure": {"cell": {"a": 3.925, "b": 14.35, "c": 10.698}, "sites": [["Ag", "4c", 0, 0.3345, 0.25], ["Sc", "4a", 0, 0, 0], ["Sn", "4c", 0, 0.6765, 0.25], ["Se", "4c", 0, 0.0422, 0.25], ["Se", "8f", 0, 0.371, 0.0195]], "relaxed_in": "r²SCAN", "starting_structure": "a calculated one from the Open Quantum Materials Database"}, "values": {"sites": {"Ag": {"Vzz_1e21_V_per_m2": -15.5, "asymmetry": 0.08}, "Sc": {"Vzz_1e21_V_per_m2": 3.15, "asymmetry": 0.01, "Vzz_axis": "along c (towards a neighbouring Se)", "isotope": "45Sc", "quadrupole_coupling_size_MHz": 16.8, "highest_NQR_line_MHz": 3.59}, "Sn": {"Vzz_1e21_V_per_m2": -11.6, "asymmetry": 0.82}, "Se1": {"Vzz_1e21_V_per_m2": -14.5, "asymmetry": 0.0}, "Se2": {"Vzz_1e21_V_per_m2": 17.7, "asymmetry": 0.23}}}, "ground_state": {"method": "r²SCAN", "program": "dft", "energy_above_hull_meV_per_atom": 50, "magnetic_order": "none"}, "notes_on_the_results": {"notes": ["Among the atoms of Sc, Vzz lies along 2 different directions.", "Where the asymmetry is near 1, Vzz's sign and axis say little.", "The remaining notes are on the crystal's structure and ground state.", "The crystal's relaxation moved far from the starting structure."]}, "run_times": {"this_property": ["r²SCAN single point with electric field gradients (12 atoms, 144 k-points): 36 s on 4 vCPUs (Intel Xeon)."]}}